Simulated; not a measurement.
{"formula": "SrCa2LaTe4", "space_group": "P2/m", "property": "orbital make-up of the electronic states", "method": {"name": "r²SCAN+rVV10, with Löwdin's projections of the states", "program": "our DFT code", "known_error": "In our tests on 61 crystals, our DFT code and VASP agreed within 0.05 eV on a centre and 1 point on a share nine times in ten, but another choice of orbitals often changes a share by 10 to 60% of itself, and typically moves a centre by 0.1 eV, or by 0.3 for an early metal's d and 0.7 for a metal's p."}, "notes": ["Our DFT code projects the states on free atoms' orbitals, made orthogonal by Löwdin's method, and our own script averages over energy, so counts and shares are approximate.", "A shell's centre is the mean energy of the middle 80% of its filled states, over all its element's atoms, and its marks are the means around their 10% and 90% points. Its count includes its share of the bonds, so a formally empty shell has one too.", "Energies are from the Fermi level, and states are counted down to −12 eV, or −17 for La 5d, Te 5s and Te 5p. A shell may have gaps between its marks, so its centre is a mean and needn't be a level. Weight in a distant band can pull a mark far out, and the centre too.", "Densities of states are of both spins, and are converged to about 5%, except beside narrow peaks and in dips. Those at the Fermi level are averaged over about 0.1 eV, so beside a steep edge they take in its tail.", "The rest of the states lies in shells that aren't named, such as most elements' outer s, or in no orbital, as between the atoms. Most metals' empty p shells aren't projected on, so their neighbours' counts and shares take in part of that weight.", "The empty d shells of Sr and Ca are projected on for the shares, and not for the counts.", "The d shells of Sr, Ca and La are wide enough to take in part of the neighbours' states, so their weight in the filled states and at the Fermi level can be too high.", "The f shell of La is empty in the free atom, so its count is mixed in from other states, and its weight in the filled states and at the Fermi level depends much on the projection.", "These states are calculated without spin–orbit coupling, which would split Te 5p."], "values": {"filled_shells": {"La 5d": {"electrons_per_atom": 2.2, "centre_eV": null, "lower_mark_eV": null, "upper_mark_eV": -0.2}, "La 4f": {"electrons_per_atom": 0.2, "centre_eV": -2.78, "lower_mark_eV": -4.1, "upper_mark_eV": -0.2}, "Te 5s": {"electrons_per_atom": 1.8, "centre_eV": -12.18, "lower_mark_eV": -12.4, "upper_mark_eV": -12.0}, "Te 5p": {"electrons_per_atom": 5.1, "centre_eV": -3.78, "lower_mark_eV": -4.9, "upper_mark_eV": -3.0}}, "states_at_the_fermi_level_per_eV_per_atom": 0.3, "mean_states_per_eV_per_atom_in_ranges_from_the_fermi_level": {"−1.5 to 0 eV": 0.083, "−0.3 to 0 eV": 0.25, "0 to 0.3 eV": 0.4, "0 to 1.5 eV": 1.55}, "shares_at_the_fermi_level_percent": {"La 5d": 48, "Ca 3d": 21, "Sr 4d": 12, "Te 5p": 6, "La 4f": 6, "the rest": 6}, "states_at_the_fermi_level_per_eV_per_atom_of_its_element": {"Sr 4d": 0.29, "Ca 3d": 0.25, "La 5d": 1.16, "La 4f": 0.15, "Te 5s": 0.002, "Te 5p": 0.039}}, "structure": {"cell": {"a": 7.888, "b": 4.537, "c": 7.909, "beta": 109.31}, "sites": [["Sr", "1a", 0, 0, 0], ["Ca", "1e", 0.5, 0.5, 0], ["Ca", "1g", 0.5, 0, 0.5], ["La", "1f", 0, 0.5, 0.5], ["Te", "2m", 0.2602, 0, 0.7516], ["Te", "2n", 0.2611, 0.5, 0.2565]], "relaxed_in": "r²SCAN+rVV10", "starting_structure": "a calculated one from the Alexandria database"}, "ground_state": {"method": "r²SCAN+rVV10", "program": "our DFT code", "energy_above_hull_meV_per_atom": 37, "magnetic_order": "none"}, "notes_on_the_results": {"notes": ["Part of La 5d lies far down, among the s bands, which pull its lower mark down to −9.1 eV, and can pull its centre too, which comes out at −3.39 eV, so neither is given as a value.", "Within 1.5 eV of the Fermi level the density of states, per eV and atom and averaged over about 0.1 eV, is highest (5.43) at +1.05 eV. It stays above half of that from +0.88 to +1.18 eV. Unaveraged, it is under 0.002, as in a gap or a very light band, from about −2.28 to −0.78 eV."]}, "run_times": {"this_property": ["Our DFT code, r²SCAN+rVV10 single point with density of states, 2 runs (8 atoms, 200 k-points, 1,215-point k-mesh for the density of states): 45 to 47 s each on 16 vCPUs (AMD EPYC).", "Of these, the runs added for the analysis of the shells (methods run: r²SCAN+rVV10) used 12 vCPU-minutes.", "Of these, the runs added for the analysis of the Fermi level (methods run: r²SCAN+rVV10) used 13 vCPU-minutes.", "A calculation may also rest on runs that weren't added for it."]}}